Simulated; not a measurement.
{"formula": "C4H6DyFO6", "space_group": "C2/m", "property": "electronic permittivity and Born charges", "method": {"name": "HSE06 perturbation theory, with the ions held, on the structure from r²SCAN+rVV10", "program": "our DFT code", "known_error": "In our tests of HSE06 on 19 crystals without moments, the electronic permittivity was typically 2% from the measured one, and at worst 35% too low, but no tested crystal was molecular or hydrogen-bonded or had 4f in the core."}, "notes": ["The indices and the reflectance, at normal incidence, hold well below the gap and above the vibrations, and the polarisability is by Clausius and Mossotti's relation. A single permittivity is a mean over directions, and the single index and the reflectance follow from the mean electronic permittivity. The principal indices are listed lowest first, and the birefringence is their spread.", "Tensors have x along a and y in the plane of a and b, and a Born tensor is that of the atom at its site's listed position, with a row for each direction of the field. An element's sites are numbered in the structure's order.", "The remaining notes are on the crystal's structure and ground state.", "Dy is calculated as trivalent, with its 4f electrons held in the core, so their moment and levels are left out. Its PAW file is pslibrary's, regenerated with an added f projector that was set by agreement with VASP.", "The gap in r²SCAN+rVV10 is usually too narrow, but the 4f levels that are left out, above all Pr's and Tb's, can really lie inside a wide gap, and make the real one narrower still."], "caution": "Some of these results are doubtful; see the notes after them.", "structure": {"cell": {"a": 9.018, "b": 9.714, "c": 8.809, "beta": 119.22}, "sites": [["Dy", "4i", 0.1003, 0, 0.2358], ["H", "8j", 0.0504, 0.3906, 0.242], ["H", "8j", 0.1223, 0.3359, 0.9596], ["H", "8j", 0.1698, 0.078, 0.5835], ["C", "8j", 0.0872, 0.3752, 0.8301], ["C", "8j", 0.1324, 0.2707, 0.7319], ["O", "4i", 0.2067, 0, 0.5399], ["O", "4i", 0.3257, 0, 0.1594], ["O", "8j", 0.079, 0.1492, 0.7211], ["O", "8j", 0.2206, 0.3088, 0.6652], ["F", "4g", 0, 0.1312, 0]], "relaxed_in": "r²SCAN+rVV10", "starting_structure": "a measured one from the Crystallography Open Database"}, "values": {"electronic_permittivity": 2.52, "refractive_index": 1.59, "principal_refractive_indices": [1.484, 1.617, 1.653], "birefringence": 0.169, "reflectance_below_the_gap": 0.051, "electronic_polarisability_Å3_per_formula_unit": 13.5, "electronic_permittivity_tensor": [[2.56, 0, -0.14], [0, 2.73, 0], [-0.14, 0, 2.25]], "born_charges_e": [{"site": "Dy", "mean": 3.92, "tensor": [[4.06, 0, -0.03], [0, 4.15, 0], [-0.21, 0, 3.55]]}, {"site": "H1", "mean": 0.1, "tensor": [[0.12, -0.05, 0.02], [0.08, 0.04, 0.04], [0.03, 0.03, 0.14]]}, {"site": "H2", "mean": 0.04, "tensor": [[0.13, 0.01, 0.06], [-0.05, 0, 0.04], [-0.01, -0.03, -0.01]]}, {"site": "H3", "mean": 0.6, "tensor": [[0.58, -0.24, -0.11], [-0.27, 0.7, 0.2], [-0.17, 0.27, 0.52]]}, {"site": "C1", "mean": 0.4, "tensor": [[0.1, 0.4, 0.16], [0.68, 0.9, -0.08], [0.12, -0.08, 0.21]]}, {"site": "C2", "mean": 1.78, "tensor": [[2.07, 0.89, -0.73], [0.9, 2.52, 0.08], [-0.52, 0.18, 0.76]]}, {"site": "O1", "mean": -1.22, "tensor": [[-0.99, 0, 0.02], [0, -1.2, 0], [0.15, 0, -1.46]]}, {"site": "O2", "mean": -1.1, "tensor": [[-1.03, 0, -0.01], [0, -1.8, 0], [0.04, 0, -0.47]]}, {"site": "O3", "mean": -1.65, "tensor": [[-1.55, -1.05, 0.19], [-0.65, -2.59, -0.23], [0.25, -0.08, -0.8]]}, {"site": "O4", "mean": -1.46, "tensor": [[-2.03, -0.63, 0.44], [-0.92, -1.55, 0.08], [0.28, -0.1, -0.82]]}, {"site": "F", "mean": -1.23, "tensor": [[-0.88, 0, -0.06], [0, -1.18, 0], [0.05, 0, -1.64]]}]}, "ground_state": {"method": "r²SCAN+rVV10", "program": "our DFT code", "energy_above_hull_meV_per_atom": 127, "magnetic_order_without_4f_moments": "none"}, "notes_on_the_results": {"notes": ["Light that passes straight through the layers has indices of 1.598 and 1.653, which differ by 0.055.", "The structure's stability wasn't tested in HSE06. In r²SCAN+rVV10 a vibration at Γ is imaginary, at 128i cm⁻¹.", "The remaining notes are on the crystal's structure and ground state.", "Its volume ends 6% smaller than in the measured structure from which it began. The calculation leaves out thermal and zero-point expansion."]}, "run_times": {"this_property": ["Our DFT code, HSE06 single point (36 atoms, 9 k-points): 56 s on 16 vCPUs (Intel Xeon).", "Our DFT code, HSE06 DFPT permittivity and Born charges with their ground state (36 atoms, 9 k-points): 5.7 min on 16 vCPUs (Intel Xeon).", "Together these used 1.8 vCPU-hours."]}}